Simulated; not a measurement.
{"formula": "K2C2O4·H2O", "space_group": "C2/c", "property": "Seebeck coefficient against doping and temperature", "of": {"carriers": "holes"}, "method": {"name": "Boltzmann equation at a constant relaxation time, on HSE06's bands with spin–orbit coupling, as our own script fitted them to its levels and r²SCAN's", "program": "The DFT code and BoltzTraP2 26.3.1", "known_error": "In our only tests with gaps over 1 eV in r²SCAN, on three oxides and TiCoSb, whose gaps reach 2.2 eV, it fell short of all 14 measured coefficients, typically by a third. Our checks add no k-points between the lines that a note describes, so a value can occasionally be off by several times what they show, above all where many bands cross near an edge, as in a supercell."}, "notes": ["Each mass is that of one parabolic band with as many holes and the same conductivity or Seebeck coefficient.", "The values without an axis are for grains of all orientations side by side. In so low a symmetry the axes are the conductivity's principal ones, which are found anew at each doping and temperature.", "While one sign of carrier conducts, the coefficient depends on how the relaxation time changes with energy, and not on its length. The second set of values has scattering in proportion to the density of states, which in doped crystals missed measurements by more, nearly always falling short, and sometimes had the wrong sign.", "Doping only moves the Fermi level in the static crystal's bands, which is crude at 10²¹ per cm³. Phonon drag and polarons are left out, and whether the crystal can be so doped or so heated isn't calculated.", "The remaining notes are on the crystal's structure and ground state.", "The gap in r²SCAN is typically 20 to 30% too narrow, by our tests."], "caution": "Some of these results are doubtful; see the notes after them.", "structure": {"cell": {"a": 8.907, "b": 6.318, "c": 10.511, "beta": 109.75}, "sites": [["K", "8f", 0.1365, 0.1603, 0.1346], ["H", "8f", 0.0354, 0.4168, 0.691], ["C", "8f", 0.2302, 0.3244, 0.5523], ["O", "4e", 0, 0.4891, 0.25], ["O", "8f", 0.1167, 0.2665, 0.5904], ["O", "8f", 0.1857, 0.0139, 0.4084]], "relaxed_in": "r²SCAN", "starting_structure": "a calculated one from the Materials Project"}, "values": {"net_doping_per_cm3": [1e+18, 1e+19, 1e+20, 1e+21], "seebeck_coefficient_microvolt_per_K": {"300 K": [784, 586, 388, 191], "600 K": [835, 637, 438, 239], "900 K": [867, 668, 470, 271]}, "seebeck_coefficient_with_scattering_by_density_of_states_microvolt_per_K": {"300 K": [727, 529, 332, 146], "600 K": [826, 628, 430, 236], "900 K": [875, 677, 478, 283]}, "seebeck_coefficient_by_axis_microvolt_per_K": {"best conducting": {"300 K": [781, 582, 384, 189], "600 K": [840, 641, 443, 245], "900 K": [875, 677, 478, 280]}, "second": {"300 K": [790, 592, 393, 192], "600 K": [824, 626, 427, 226], "900 K": [851, 652, 454, 254]}, "third": {"300 K": [786, 588, 390, 199], "600 K": [836, 638, 439, 239], "900 K": [857, 659, 460, 259]}}, "conductivity_over_relaxation_time_1e18_per_ohm_m_s": {"300 K": [0.0018, 0.018, 0.18, 1.6], "600 K": [0.001, 0.01, 0.099, 0.93], "900 K": [0.00074, 0.0074, 0.074, 0.7]}, "conductivity_over_relaxation_time_by_axis_1e18_per_ohm_m_s": {"best conducting": {"300 K": [0.0032, 0.032, 0.32, 2.8], "600 K": [0.0018, 0.018, 0.18, 1.6], "900 K": [0.0014, 0.014, 0.13, 1.3]}, "second": {"300 K": [0.0014, 0.014, 0.14, 1.3], "600 K": [0.00074, 0.0074, 0.073, 0.68], "900 K": [0.00051, 0.0051, 0.051, 0.48]}, "third": {"300 K": [0.00086, 0.0086, 0.085, 0.75], "600 K": [0.00049, 0.0049, 0.049, 0.45], "900 K": [0.00036, 0.0035, 0.035, 0.34]}}, "fermi_level_below_the_valence_band_top_eV": {"300 K": [-0.18, -0.12, -0.06, 0.0], "600 K": [-0.42, -0.3, -0.18, -0.06], "900 K": [-0.67, -0.49, -0.31, -0.13]}, "conductivity_mass_in_electron_masses": {"300 K": [15, 15, 16, 18], "600 K": [28, 28, 28, 30], "900 K": [38, 38, 38, 40]}, "seebeck_mass_in_electron_masses": {"300 K": [9.5, 9.5, 9.4, 8.9], "600 K": [7.1, 7.0, 7.0, 6.7], "900 K": [6.0, 6.0, 6.0, 5.8]}, "highest_power_factor_over_relaxation_time_1e10_W_per_m_K2_s": {"300 K": 5.9, "600 K": 5.3, "900 K": 5.2}, "doping_at_that_power_factor_per_cm3": {"300 K": 1e+21, "600 K": 1e+21, "900 K": 1e+21}, "seebeck_coefficient_at_that_power_factor_microvolt_per_K": {"300 K": 194, "600 K": 239, "900 K": 271}, "gap_of_these_bands_eV": 5.33}, "ground_state": {"method": "r²SCAN", "program": "dft", "energy_above_hull_meV_per_atom": 46, "magnetic_order": "none"}, "notes_on_the_results": {"notes": ["The holes are so heavy that they may hop rather than move in bands, which the calculation assumes.", "The bands are r²SCAN's, corrected by a fit to HSE06's own levels at 37 k-points. Near the edges the fit misses a point that is left out of it by about 6 meV, on average.", "The bands have a gap of 5.33 eV.", "Within 0.3 eV of their top, the valence bands have maxima at Γ (one valley), at the zone-boundary point k = (1, 0, −0.5) (one valley, 0.06 eV lower) and at Γ (one valley, 0.19 eV lower). Here k is in the reciprocal axes of the conventional cell. Valleys with a barrier of under 15 meV between them count as one. Where two bands cross, the interpolation can make the crossing look like a valley.", "The sums count the calculated bands' states within 1.2 eV of the band edges, with BoltzTraP2's limit on the Fermi function's argument (fd._FD_XMAX) set to 60. For the second set, our script finds the mean squared velocity at each energy in bins of 0.005 meV, on up to eight randomly shifted k-meshes.", "BoltzTraP2 interpolated the bands from 366 k-points that symmetry leaves distinct, and misses further points near the edges by about 1 meV. The crystal's lattice planes lie up to 9.9 Å apart, so each k-point near a band edge was put on a line of 12 across the zone, at right angles to those planes. As a check, the sums were repeated with lines of half as many, and with a Fourier series that is smoother from one line to the next, each time with other random shifts. That changes the given tables of Seebeck coefficients and conductivities by 4% or less, with a coefficient's size taken as at least 86 μV/K and at most 500.", "The highest power factor is sought among the dopings of 10¹⁷ to 10²¹ per cm³ that give the coefficient the carriers' own sign, and leave the Fermi level within 0.5 eV of the gap. At 600 and 900 K it is still rising at one of those limits."]}, "run_times": {"this_property": ["r²SCAN+SOC single point with band energies, 4 runs (22 atoms, 36 k-points): from 9 s (bands at 7 k-points) to 20 s (bands at 56 k-points) on 16 vCPUs, summing to 58 s.", "Gaussian-process model of a hybrid's correction to the bands, 3 runs: 1 s each on 4 vCPUs (Intel Xeon), summing to 3 s.", "HSE06+SOC single point with band energies, 2 runs (22 atoms, 16 k-points, light settings): 61 s (bands at 12 k-points) and 1.7 min (bands at 18 k-points) on 16 vCPUs (AMD EPYC).", "r²SCAN+SOC single point with band energies, 2 runs (22 atoms, 36 k-points): 51 s (bands at 128 k-points) and 99 s (bands at 129 k-points) on 16 vCPUs (Intel Xeon).", "BoltzTraP2, band interpolation and Boltzmann transport, 3 runs (22 atoms, 8 bands): from 11 s (186 irreducible k-points) to 15 s (366 irreducible k-points) on 4 vCPUs (AMD EPYC), summing to 38 s.", "BoltzTraP2, band interpolation and search for valleys (22 atoms, 8 bands, 115 irreducible k-points): 3 s on 4 vCPUs (AMD EPYC).", "Together these used 1.7 vCPU-hours."]}}